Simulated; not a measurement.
{"formula": "V3CrMn4", "space_group": "P4/mmm", "property": "plasma frequency and Fermi velocity", "method": {"name": "r²SCAN", "program": "The DFT code and BoltzTraP2 26.3.1", "known_error": "In our tests on 28 metals, its plasma frequencies missed the measured ones by 13% in the median and were mostly too high, most of all in the magnets Fe and FeSn, at 1.7 and 2.6 times the measured."}, "notes": ["BoltzTraP2 interpolated the bands from 459 irreducible k-points. The sums over the Fermi surface are at 300 K, without spin–orbit coupling. The plasma frequency is Drude's, unscreened. All electrons are taken to have one mean free path λ, which isn't calculated. Correlations that make electrons heavier are left out.", "These are the figures of the magnetic order that is given, and can change much with that order.", "The remaining notes are on the crystal's structure and ground state.", "r²SCAN can give a metal moments that are too large, or that the real one lacks, and can choose the wrong order.", "r²SCAN's large moments on V or Mn made several metals' volumes over 5% too large in our tests."], "values": {"plasma_frequency_eV": 4.36, "rms_fermi_velocity_1e5_m_per_s": 4.65, "resistivity_times_mean_free_path_1e-16_ohm_m2": 14.2, "lowest_plasma_frequency_eV": 4.25, "highest_plasma_frequency_eV": 4.56, "resistivity_times_mean_free_path_along_best_axis_1e-16_ohm_m2": 14.2, "resistivity_times_mean_free_path_along_worst_axis_1e-16_ohm_m2": 14.3, "spin_polarisation_of_current_percent": 90}, "structure": {"cell": {"a": 3.001, "c": 12.053}, "sites": [["V", "1a", 0, 0, 0], ["V", "2g", 0, 0, 0.2496], ["Cr", "1b", 0, 0, 0.5], ["Mn", "2h", 0.5, 0.5, 0.1239], ["Mn", "2h", 0.5, 0.5, 0.3713]], "relaxed_in": "r²SCAN", "starting_structure": "a calculated one from the Alexandria database"}, "ground_state": {"method": "r²SCAN", "program": "dft", "energy_above_hull_meV_per_atom": 0, "magnetic_order": "ferrimagnetic"}, "notes_on_the_results": {"notes": ["The plasma frequency is 4.25 eV in the ab plane and 4.56 along c, with a root mean square of 4.36.", "The resistivity times λ is 14.2 × 10⁻¹⁶ Ω m² in the ab plane and 14.3 along c, with a harmonic mean of 14.2.", "The mean plasma frequency is 4.25 eV for the majority spin and 0.96 eV for the minority spin, which add in squares. In these sums the two spins have 0.31 and 0.15 states per eV and atom, with root-mean-square velocities of 5.53 and 1.79 × 10⁵ m/s. With one relaxation time, the current's spin polarisation is 90%, in favour of the majority spin."]}, "run_times": {"this_property": ["r²SCAN single point with band energies, 5 runs (8 atoms, 768 k-points, spin-polarised): from 11 s (bands at 84 k-points) to 24 s (bands at 320 k-points) on 16 vCPUs (AMD EPYC), summing to 94 s.", "BoltzTraP2, band interpolation and Boltzmann transport, 3 runs (8 atoms): from 12 s (18 bands, 198 irreducible k-points) to 14 s (17 bands, 459 irreducible k-points) on 4 vCPUs (AMD EPYC), summing to 39 s.", "Together these used 28 vCPU-minutes."]}}